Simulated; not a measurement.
{"formula": "FeS", "space_group": "P-62c", "property": "band gap and magnetic moments under pressure", "method": {"name": "r²SCAN, from cells of slightly less and more volume with the shape and atoms relaxed, at 0 K", "program": "dft", "known_error": "In our tests of r²SCAN on nine mostly stiff crystals without moments, the gap's dE/d ln V was on average 1.0 eV from the measured one and its dE/dP 7 meV per GPa, though a soft crystal's error per GPa can be many times that, and those tests say nothing of a magnet's slopes."}, "notes": ["The remaining notes are on the crystal's structure and ground state.", "A real form can lie above another if it is made at high pressure or temperature. DFT can also misrank two forms, as r²SCAN puts rutile above anatase, and hcp Co above bcc.", "r²SCAN's large moments can open a gap in a chalcogenide or pnictide of Fe, Co or Ni that is really a metal, as FeSe is, though a real gap may also be over twice as wide.", "r²SCAN can choose the wrong magnetic order, or give one to a crystal that really has none."], "caution": "Some of these results are doubtful; see the notes after them.", "structure": {"cell": {"a": 5.944, "c": 11.819}, "sites": [["Fe", "12i", 0.0733, 0.3978, 0.1219], ["S", "2a", 0, 0, 0], ["S", "4f", "1/3", "2/3", 0.5251], ["S", "6h", 0.3346, 0.3347, 0.25]], "relaxed_in": "r²SCAN", "starting_structure": "a measured one from the Crystallography Open Database"}, "values": {"gap_slope_with_pressure_meV_per_GPa": -8.4, "gap_slope_with_log_volume_eV": 0.71, "least_direct_gap_slope_with_log_volume_eV": 0.61, "log_moment_slope_with_log_volume": 0.33, "hydrostatic_bulk_modulus_GPa": 84.6}, "measured": ["The measured bulk modulus is 82 GPa, at 300 K, though another measurement gave 73 GPa (quoted by Terranova and de Leeuw, Journal of Physics and Chemistry of Solids, 2017).", "Crystals usually soften as they warm, so a modulus that is measured at room temperature tends to lie below the true one at 0 K.", "Measured: bulk modulus 82 GPa (troilite, single crystal, diamond-anvil XRD)."], "ground_state": {"method": "r²SCAN", "program": "dft", "energy_above_hull_meV_per_atom": 41, "band_gap_eV": 0.88, "magnetic_order": "antiferromagnetic"}, "notes_on_the_results": {"notes": ["With 2% less and more volume (steps of 0.02 in ln V), and the shape and atoms relaxed, in the same magnetic order, the pressure changes by +1.77 and −1.61 GPa, which is a bulk modulus of 84.6 GPa. Each 1% of volume changes a by 0.37% and c by 0.26%.", "The r²SCAN gap changes by −17 meV when squeezed and by +11 meV when stretched, so dE/d ln V is 0.71 eV and dE/dP is −8.4 meV per GPa.", "The least direct gap changes by −13 meV when squeezed and by +11 meV when stretched, so its dE/d ln V is 0.61 eV and its dE/dP is −7.2 meV per GPa.", "The integral of the spin density's size, which is 1.74 μB per atom, changes by −0.69% when squeezed and by +0.64% when stretched, so d ln m/d ln V is 0.33.", "A slope of under 1 eV in the volume is within the method's error, so even its sign is unsure.", "The remaining notes are on the crystal's structure and ground state.", "The crystal lies 41 meV per atom above another structure of this formula, a measured one (COD 4124261) in space group P4/nmm."]}, "run_times": {"this_property": ["r²SCAN relaxation in a fixed cell, 5 runs (24 atoms, 196 k-points, spin-polarised): from 51 s (1 step) to 2.3 min (4 steps) on 16 vCPUs (Intel Xeon), summing to 7.3 min.", "r²SCAN single point with band energies, 3 runs (24 atoms, 196 k-points, bands at 35 k-points, spin-polarised): 55 to 86 s each on 16 vCPUs (Intel Xeon), summing to 3.7 min.", "Together these used 2.9 vCPU-hours."]}}